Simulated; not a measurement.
{"formula": "C10H14F6N2O4V2", "space_group": "P-1", "property": "Bader charges", "method": {"name": "r²SCAN+rVV10, with Bader's analysis of the density", "program": "our DFT code", "known_error": "In our tests on over 100 crystals, our DFT code's and VASP's mean charges of an element differed by 0.01 e in the median, and by about 0.3 e at most, in perchlorates, where our DFT code's match a calculation with all the electrons."}, "notes": ["Sites are numbered by element in the order of the structure's list, and are given only where an element's atoms differ by 0.05 e or more.", "A Bader charge is not an oxidation state: in a salt it's usually smaller, and in an alloy it also counts how the atoms share the space.", "Our own script averages the atoms' charges, and gives any maximum of the density on a bond between two like atoms of a non-metal or metalloid to those atoms.", "The remaining notes are on the crystal's structure and ground state.", "Without a U, the gap in r²SCAN+rVV10 of a compound with moments on an open d shell can be several times too narrow.", "r²SCAN+rVV10 can choose the wrong magnetic order, or give one to a crystal that really has none."], "caution": "The crystal's structure or ground state is in some doubt; see the notes after the results.", "structure": {"cell": {"a": 5.456, "b": 7.158, "c": 9.331, "alpha": 101.96, "beta": 98.72, "gamma": 95.44}, "sites": [["N", "2i", 0.0148, 0.1631, 0.221], ["H", "2i", 0.0255, 0.0613, 0.2866], ["H", "2i", 0.1077, 0.2355, 0.5758], ["H", "2i", 0.2704, 0.7223, 0.6851], ["H", "2i", 0.2505, 0.3993, 0.5061], ["H", "2i", 0.2968, 0.477, 0.8387], ["H", "2i", 0.3076, 0.2889, 0.9613], ["H", "2i", 0.3047, 0.0562, 0.1271], ["V", "2i", 0.4152, 0.794, 0.3723], ["C", "2i", 0.0034, 0.4281, 0.0464], ["C", "2i", 0.1511, 0.711, 0.7663], ["C", "2i", 0.1609, 0.577, 0.853], ["C", "2i", 0.1751, 0.2939, 0.0371], ["C", "2i", 0.1773, 0.1636, 0.1267], ["O", "2i", 0.2563, 0.2749, 0.5354], ["O", "2i", 0.4359, 0.719, 0.2006], ["F", "2i", 0.0861, 0.8742, 0.345], ["F", "2i", 0.2598, 0.5844, 0.4348], ["F", "2i", 0.4246, 0.9441, 0.6025]], "relaxed_in": "r²SCAN+rVV10", "starting_structure": "a measured one from the Crystallography Open Database"}, "values": {"mean_charges_e": {"N": -1.37, "H": 0.36, "V": 2.21, "C": 0.21, "O": -1.08, "F": -0.76}, "charges_of_unlike_sites_e": {"H1": 0.57, "H2": 0.67, "H3": 0.19, "H4": 0.67, "H5": 0.15, "H6": 0.14, "H7": 0.13, "C1": 0.04, "C2": 0.49, "C3": 0.03, "C4": 0.02, "C5": 0.48, "O1": -1.27, "O2": -0.89}, "mean_basin_volumes_Å3": {"N": 13.3, "H": 3.6, "V": 7.2, "C": 10.0, "O": 16.4, "F": 14.6}}, "ground_state": {"method": "r²SCAN+rVV10", "program": "our DFT code", "energy_above_hull_meV_per_atom": 145, "magnetic_order": "ferromagnetic", "kind_of_order_is_decided_in_this_method": false}, "notes_on_the_results": {"notes": ["The remaining notes are on the crystal's structure and ground state.", "The magnetic order is undecided, since the lowest states are too close to rank with confidence."]}, "run_times": {"this_property": ["Our DFT code, r²SCAN+rVV10 single point with Bader charges (38 atoms, 140 k-points, spin-polarised): 68 s on 16 vCPUs (AMD EPYC)."]}}